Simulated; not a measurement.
{"property": "migration barrier of a dopant or an impurity", "host": "LaAlO3", "host_structure": "rhombohedral", "guest": "Zn", "defect": "interstitial Zn", "charge": 2, "unpaired_electrons": 0, "choice_of_charge": "A rough first look in r²SCAN tried the charges +2 and 0. This one was taken as the lowest of those over part of the gap. It needn't be the stable one at a given Fermi level.", "definition": "The highest point of the lowest path that was found on which the guest can travel without end in at least one direction, counted from the defect's lowest form (a form is a relaxed local minimum), at a fixed charge and spin. As for diffusion in equilibrium, the path needn't pass through that form, though a guest that starts there has to get out of it first. The guest may take a host atom's site while that atom stays beside it (within 3.3 Å for the lowest form, unless the path has a lower one, and about 4.7 Å on the way, or 0.3 Å more in the larger cell). It leaves out the energy to form the defect, and any trapping at others.", "method": "Plane-wave PAW DFT in our DFT code, on the host's r²SCAN lattice, with the supercell fixed and all atoms free. Forms were relaxed from many starts and joined by climbing-image elastic bands, in r²SCAN at 420 eV, in 80 sites with one mean-value k-point. The search then went on from its low forms and hops in 270 sites with the Γ point. In all it took 56 relaxations and 41 bands in r²SCAN. r²SCAN's barrier is from single points on the deciding structures, at 520 eV with one mean-value k-point. HSE06's adds to each of those the change from r²SCAN to HSE06 in the 80-site cell, where both relaxed the forms and the bands. HSE06 had no search of its own. The barrier has no spin polarisation. Single points at 420 eV, with the searches' k-points, then tested the lowest form and the highest saddle against r²SCAN's triplet and, if that lay under 2.5 eV above, against a start with opposite spins. Warnings about magnetism can come from those. A charged cell has a uniform background, and no correction, which would nearly cancel in a barrier. There is no zero-point, thermal, spin–orbit or added dispersion term.", "known_errors": "Against measured barriers of interstitials, r²SCAN missed 13 in covalent semiconductors, mostly silicon, by 0.11 eV on average (at worst 0.75 too low); 5 of H, Li and He in TiO₂, SnO₂ and In₂O₃ by 0.42 eV on average (at worst 1.15 too low); and 10 loosely measured ones, most in nitrides, by 0.43 eV on average (at worst 1.15 too low). HSE06 did about as well. None was of a halogen or in HfO₂, ZrO₂ or Al₂O₃, and a measured barrier can include trapping or be along a harder direction. The search can miss a lower form or path. A second one, with other random starts and twice the effort, moved 3 of 97 barriers by over 0.1 eV. VASP, on the same structures, came within 0.02 eV of 18 r²SCAN barriers of closed-shell defects in hosts with a gap, on average, and 0.11 at worst.", "migration_barrier_eV": {"r2SCAN": 1.01, "HSE06": 0.89}, "r2SCAN_barrier_is_for_travel": "in all three dimensions, to within about 0.05 eV", "directions": {"about": "These are r²SCAN's as relaxed, and those by extent count from form A. Directions and planes are in the conventional cell, and stand for their equivalents, which together may span more dimensions than one path does. All but the lowest had a lighter search, and so are upper bounds.", "r2SCAN_barriers_by_extent_of_travel_eV": {"along [1 2 -1]": 0.99, "in all three dimensions": 0.99}}, "path": {"about": "Structures and energies here are r²SCAN's as relaxed, before the final single points, and energies count from form A. A letter stands for all of a form's copies by symmetry, and a hop may be taken either way. Up to five of the lowest forms are listed, with those on the path. Other atoms than those named may lie well off their sites.", "forms": {"A": {"r2SCAN_energy_eV": 0.0, "is": "Zn between the sites. Nearest to the guest are 4 O at 1.91 to 1.94 Å."}}, "hops": [{"hop": 1, "between": ["A", "A"], "largest_moves": "Zn by 2.7 Å", "r2SCAN_energies_along_it_eV": [0.0, 0.04, 0.34, 0.73, 0.99, 0.78, 0.37, 0.03, 0.0], "is_the_highest": true}], "a_sequence_of_hops_that_repeats": [1], "at_the_highest_saddle": "Nearest to the guest are 1 O at 1.78 Å and 4 O at 2.04 to 2.08 Å."}, "r2SCAN_as_relaxed_by_sites_in_the_supercell_eV": {"80": 1.16, "270": 0.99, "80, for the larger cell's form and saddle": 1.16}, "structures": {"about": "The cells are the host's r²SCAN ones. The atoms are those within 4.5 Å of the guest, in Å from it, as r²SCAN relaxed them. The saddle needn't lie beside the lowest form.", "space_group": "R-3c (167)", "conventional_cell_ang": [[5.368, 0.0, 0.0], [-2.684, 4.649, 0.0], [0.0, 0.0, 13.11]], "supercell_ang": [[-8.052, -4.649, 13.11], [-8.052, 4.649, -13.11], [0.0, -9.297, -13.11]], "lowest_form": ["Zn 0.00 0.00 0.00", "O -0.10 -1.50 -1.18", "O 0.10 1.50 1.18", "O 1.46 0.73 -1.04", "O -1.46 -0.73 1.04", "La -1.75 1.04 -1.43", "La 1.75 -1.04 1.43", "Al 1.36 -0.79 -2.23", "Al -1.36 0.79 2.23", "Al -1.37 -2.37 0.00", "Al 1.37 2.37 0.00", "O -0.13 2.93 -1.11", "O 0.13 -2.93 1.11", "O 0.05 0.18 -3.27", "O -0.05 -0.18 3.27", "O 2.60 -1.71 -1.05", "O -2.60 1.71 1.05", "O 2.79 1.67 1.10", "O -2.79 -1.67 -1.10", "O 1.22 -2.28 -3.33", "O -1.22 2.28 3.33", "O -1.23 -3.91 -1.03", "O 1.23 3.91 1.04", "O -2.67 -0.07 -3.29", "O 2.67 0.07 3.29", "O 2.77 -0.08 -3.21", "O 4.03 -0.76 1.08", "O -4.03 0.76 -1.08", "O -2.77 0.08 3.21", "O 2.58 3.17 -1.15", "O -2.58 -3.17 1.15", "La 1.34 2.34 -3.29", "La -1.34 -2.34 3.29", "La 1.35 -3.89 -1.09", "La -1.35 3.89 1.09", "La -1.36 -2.33 -3.30", "La 1.36 2.33 3.30", "La 4.05 0.77 -1.09", "La -4.05 -0.77 1.09", "O -1.52 2.39 -3.38", "O 1.52 -2.39 3.38", "O 2.83 -3.18 1.20", "O -2.83 3.18 -1.20"], "highest_saddle": ["Zn 0.00 0.00 0.00", "O -1.78 0.00 0.00", "O 0.22 2.03 -0.11", "O 0.22 -2.03 0.11", "O 0.15 0.55 2.00", "O 0.15 -0.55 -2.00", "La 2.33 0.00 0.00", "Al -1.26 1.68 1.19", "Al -1.26 -1.68 -1.19", "La -1.19 -1.62 2.27", "La -1.19 1.62 -2.27", "O 1.87 -1.55 2.18", "O 1.87 1.55 -2.19", "O -2.45 2.58 0.11", "O -2.45 -2.58 -0.11", "O -2.51 1.01 2.33", "O -2.51 -1.01 -2.33", "Al 1.60 -0.03 3.25", "Al 1.60 0.03 -3.25", "Al 1.60 3.05 -1.11", "Al 1.60 -3.05 1.11", "O 2.97 0.89 2.20", "O 2.97 -0.89 -2.20", "O 3.03 2.39 0.05", "O 3.03 -2.39 -0.05", "O -0.85 3.12 2.20", "O -0.85 -3.12 -2.20", "La -4.01 0.00 0.00", "La 1.62 3.11 2.20", "La 1.62 -3.11 -2.20", "O 0.22 -3.72 2.23", "O 0.22 3.72 -2.23", "O 0.28 -0.91 4.29", "O 0.28 0.91 -4.29", "O 4.46 0.00 0.00", "O -3.63 -1.52 2.15", "O -3.62 1.52 -2.15"]}, "warnings_in_any_run_including_those_set_aside": {"cutoff_below_recommended": "The cutoff of 420 eV is below the recommended 500 eV.", "neb_end_point": "The last end point is at least 0.015 eV higher than another geometry on the same side of the energy maximum, so the barrier from this end point is underestimated.", "lost_moment": "An atom or the cell lost its initial magnetic moment."}, "run_times": ["a first look at one charge, with several r²SCAN relaxations side by side, in our DFT code (81 atoms): 193 s on 16 vCPUs (AMD EPYC).", "a stretch of the search, which is many r²SCAN relaxations and elastic bands, in our DFT code, 2 runs (81 to 271 atoms): 3,319 to 4,103 s each on 16 vCPUs (AMD EPYC).", "r²SCAN single point, in our DFT code, 2 runs (81 atoms): 16 to 19 s each on 16 vCPUs (AMD EPYC).", "r²SCAN single point, at the higher cutoff and on the finer mesh, in our DFT code, 4 runs (271 atoms): 85 to 101 s each on 16 vCPUs (AMD EPYC).", "relaxations in r²SCAN and then in HSE06, in our DFT code (81 atoms): 72 s on 16 vCPUs (AMD EPYC).", "elastic bands in r²SCAN and then in HSE06, with their ends' relaxations, in our DFT code, 3 runs (81 atoms): 468 to 591 s each on 16 vCPUs (AMD EPYC).", "HSE06 single point, in our DFT code (81 atoms): 43 s on 16 vCPUs (AMD EPYC).", "r²SCAN single points that test a closed shell against spin-polarised states, in our DFT code, 3 runs (81 to 271 atoms): 60 to 232 s each on 16 vCPUs (AMD EPYC)."]}